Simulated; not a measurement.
{"formula": "Sm2O3", "space_group": "P-3m1", "property": "effective masses", "method": {"name": "r²SCAN without spin–orbit coupling or phonons, as the bare bands' conductivity masses, averaged over each edge's carriers at 300 K", "program": "Our DFT code and BoltzTraP2 26.3.1", "known_error": "We have no test with 4f electrons in the core, and in our tests against HSE06 with spin–orbit coupling, r²SCAN's mean masses were 8% off for the electrons of 12 semiconductors and 13% off for the holes of nine, which were mostly too light."}, "notes": ["A carrier's mass is the harmonic mean over directions.", "The distance to the next band is the least at one k-point, among the states within 0.1 eV of the edge.", "Real 4f levels, which are left out, can lie within the gap, and then take the place of a band edge.", "The remaining notes are on the crystal's structure and ground state.", "A real form can lie above another if it is made at high pressure or temperature. DFT can also misrank two forms, as r²SCAN puts rutile above anatase, and hcp Co above bcc.", "Sm is calculated as trivalent, with its 4f electrons held in the core, so their moment and levels are left out. Its PAW file is pslibrary's, regenerated with an added f projector that was set by agreement with VASP.", "Sm's empty 4f level may really lie below the conduction band, and narrow the gap.", "The gap in r²SCAN is usually too narrow, unless a real 4f level lies inside it."], "caution": "The crystal's structure or ground state is in some doubt; see the notes after the results.", "structure": {"cell": {"a": 3.777, "c": 5.941}, "sites": [["Sm", "2d", "1/3", "2/3", 0.2483], ["O", "1a", 0, 0, 0], ["O", "2d", "1/3", "2/3", 0.6456]], "relaxed_in": "r²SCAN", "starting_structure": "a calculated one from the Materials Project"}, "values": {"electron_mass_mₑ": 0.81, "electron_masses_by_direction_mₑ": {"in the ab plane": 0.74, "along c": 0.99}, "electron_density_of_states_mass_mₑ": 1.2, "effective_density_of_conduction_states_at_300_K_per_cm3": 3.5e+19, "conduction_bottom_at": "K", "distance_to_the_next_conduction_band_eV": 1.55, "hole_mass_mₑ": 1.5, "hole_masses_by_direction_mₑ": {"in the ab plane": 2.2, "along c": 0.94}, "hole_density_of_states_mass_mₑ": 1.6, "effective_density_of_valence_states_at_300_K_per_cm3": 5e+19, "valence_top_at": "Γ", "distance_to_the_next_valence_band_eV": 0.27}, "ground_state": {"method": "r²SCAN", "program": "our DFT code", "energy_above_hull_meV_per_atom": 18, "magnetic_order_without_4f_moments": "none"}, "notes_on_the_results": {"notes": ["The remaining notes are on the crystal's structure and ground state.", "The crystal lies 18 meV per atom above another structure of this formula, a measured one (COD 1537836) in space group Ia-3."]}, "run_times": {"this_property": ["Our DFT code, r²SCAN single point with band energies, 5 runs (5 atoms, 144 k-points): from 6 s (bands at 150 k-points) to 9 s (bands at 320 k-points) on 4 vCPUs (AMD EPYC), summing to 35 s.", "BoltzTraP2, band interpolation and Boltzmann transport (5 atoms, 4 bands, 489 irreducible k-points): 12 s on 4 vCPUs (AMD EPYC).", "Together these used 3.1 vCPU-minutes."]}}